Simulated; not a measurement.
{"formula": "MnPdPtCu", "space_group": "F-43m", "property": "plasma frequency and Fermi velocity", "method": {"name": "r²SCAN", "program": "The DFT code and BoltzTraP2 26.3.1", "known_error": "In our tests on 28 metals, its plasma frequencies missed the measured ones by 13% in the median and were mostly too high, most of all in the magnets Fe and FeSn, at 1.7 and 2.6 times the measured."}, "notes": ["BoltzTraP2 interpolated the bands from 1909 irreducible k-points. The sums over the Fermi surface are at 300 K, without spin–orbit coupling, averaged over magnetic domains. The plasma frequency is Drude's, unscreened. All electrons are taken to have one mean free path λ, which isn't calculated. Correlations that make electrons heavier are left out.", "These are the figures of the magnetic order that is given, and can change much with that order.", "The remaining notes are on the crystal's structure and ground state.", "r²SCAN can give a metal moments that are too large, or that the real one lacks, and can choose the wrong order."], "caution": "The crystal's structure or ground state is in some doubt; see the notes after the results.", "values": {"plasma_frequency_eV": 3.96, "rms_fermi_velocity_1e5_m_per_s": 6.38, "resistivity_times_mean_free_path_1e-16_ohm_m2": 20.5}, "structure": {"cell": {"a": 6.082}, "sites": [["Mn", "4a", 0, 0, 0], ["Pd", "4c", 0.25, 0.25, 0.25], ["Pt", "4d", 0.75, 0.75, 0.75], ["Cu", "4b", 0.5, 0.5, 0.5]], "relaxed_in": "r²SCAN", "starting_structure": "a calculated one from the Alexandria database"}, "ground_state": {"method": "r²SCAN", "program": "dft", "energy_above_hull_meV_per_atom": 33, "magnetic_order": "antiferromagnetic"}, "notes_on_the_results": {"notes": ["On their own k-mesh, these sums have 0.21 states per eV and atom at the Fermi level.", "The remaining notes are on the crystal's structure and ground state.", "A non-collinear magnetic order, of which none was calculated, is likely to be lower.", "In its magnetic order, a distortion shifts atoms by up to 0.01 Å, which is averaged out in the structure that is given."]}, "run_times": {"this_property": ["r²SCAN single point with band energies, 21 runs (16 atoms, 1,024 k-points, spin-polarised): from 67 s (bands at 49 k-points) to 2.6 min (bands at 273 k-points) on 16 vCPUs (AMD EPYC), summing to 39 min.", "BoltzTraP2, band interpolation and Boltzmann transport, 5 runs (16 atoms, 12 bands): from 11 s (49 irreducible k-points) to 55 s (1,909 irreducible k-points) on 4 vCPUs (AMD EPYC), summing to 1.9 min.", "Together these used 10 vCPU-hours."]}}